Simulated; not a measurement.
{"formula": "PbB2O3F2", "space_group": "P31m", "property": "lattice thermal conductivity", "of": {"temperature_K": 600}, "method": {"name": "the phonons' Boltzmann equation with three-phonon, four-phonon and isotope scattering, and wave-like tunnelling between branches, on forces from r²SCAN", "program": "The DFT code, phono3py 4.13 and FourPhonon 1.3, with our own scripts for the force constants", "known_error": "In our test of r²SCAN near 300 K on 44 crystals that are bonded in three dimensions, it lay typically 13% above single crystals' measured values and 50% above polycrystals', and one in ten was off by a factor of 2."}, "notes": ["The crystal is taken as perfectly ordered, and any mixing of its elements on one kind of site, as in a solid solution, would usually lower the conductivity, and greatly if their masses differ widely.", "The conductivity is a mean over directions, for the perfect lattice as it is at 0 K, whether or not that survives to this temperature.", "The force constants were fitted to the forces in 170 randomly displaced supercells, with Born charges found by perturbation theory with r²SCAN.", "The strongest bonds set the cubic forces' share, which says little of a loosely held atom.", "The carriers' medians are weighted by the heat that each mode carries, and that of the free path needn't be the product of the other two. These medians follow whichever modes still carry the heat, so more scattering can raise them.", "The carriers' speed along a direction is only its part that way, and the figures that name no direction are of the mean.", "Branches are counted from the lowest at each wavevector.", "The phonons' mesh has 1,331 wavevectors, and a listed mode's share of the heat is that of all its equivalent wavevectors together. The modes nearest Γ also stand for the longer waves that the mesh misses, so their shares, and those of the lowest frequencies, depend on the mesh. The four-phonon rates are sampled at random, so the lifetime and share of a mode that is scattered mostly that way can be far off.", "Tunnelling between branches is in the conductivity, and is left out of the shares of the heat and of the medians.", "The grains' walls are taken to scatter every phonon. The values by axis within one grain have the bulk crystal's tunnelling.", "Wavevectors q are in the reciprocal axes of the conventional cell.", "The vibrations are calculated without spin–orbit coupling, which can shift them with such heavy atoms.", "The remaining notes are on the crystal's structure and ground state.", "The gap in r²SCAN is typically 20 to 30% too narrow, by our tests.", "With spin–orbit coupling a gap in r²SCAN is usually too narrow, so it needn't be nearer the real one than the gap without."], "values": {"conductivity_W_per_m_K": 4.5, "conductivity_by_axis_W_per_m_K": {"a": 5.8, "b": 5.8, "c": 2.0}, "isotopically_pure_conductivity_W_per_m_K": 4.6, "conductivity_in_100_nm_grains_W_per_m_K": 3.5, "conductivity_by_axis_within_one_100_nm_grain_W_per_m_K": {"a": 4.6, "b": 4.6, "c": 1.2}, "frequency_below_which_heat_is_carried_in_100_nm_grains_cm-1": {"50%": 179, "90%": 663}, "percent_of_heat_by_the_lowest_three_branches_in_100_nm_grains": 40, "lattice_thermal_diffusivity_mm2_per_s": 1.3, "isochoric_heat_capacity_MJ_per_m3_K": 3.35, "heat_carriers": {"median_free_path_nm": 5.8, "median_speed_km_per_s": 2.7, "median_lifetime_ps": 4.3, "percent_of_heat_capacity_that_carries_half_the_heat": 2.1}, "heat_carriers_along_the_best_direction": {"median_speed_km_per_s": 2.2, "median_lifetime_ps": 1.4, "percent_of_heat_capacity_that_carries_half_the_heat": 2.0}, "heat_carriers_along_the_worst_direction": {"median_speed_km_per_s": 2.2, "median_lifetime_ps": 21, "percent_of_heat_capacity_that_carries_half_the_heat": 0.13}, "frequency_below_which_heat_is_carried_cm-1": {"50%": 69, "90%": 638}, "percent_of_heat_by_frequency_cm-1": {"0 to 100": 55, "100 to 200": 10, "200 to 300": 6, "300 to 400": 5, "400 to 500": 3, "500 to 600": 9, "600 to 700": 6, "700 to 800": 2, "over 800": 3}, "percent_of_heat_by_branch": {"1": 13, "2": 13, "3": 28, "4": 2, "5": 5, "6": 3, "7 to 24": 35}, "modes_that_carry_the_most_heat": [{"branch": 3, "at": "q = (1/11, 0, 0)", "equivalent_wavevectors": 6, "frequency_cm-1": 45, "speed_km_per_s": 5.2, "lifetime_ps": 37, "percent_of_heat": 10.3}, {"branch": 3, "at": "q = (1/11, 0, 1/11)", "equivalent_wavevectors": 12, "frequency_cm-1": 49, "speed_km_per_s": 4.6, "lifetime_ps": 21, "percent_of_heat": 7.5}, {"branch": 3, "at": "q = (0, 0, 1/11)", "equivalent_wavevectors": 2, "frequency_cm-1": 27, "speed_km_per_s": 4.0, "lifetime_ps": 89, "percent_of_heat": 4.4}, {"branch": 2, "at": "q = (1/11, 0, 0)", "equivalent_wavevectors": 6, "frequency_cm-1": 27, "speed_km_per_s": 3.0, "lifetime_ps": 29, "percent_of_heat": 2.7}, {"branch": 2, "at": "q = (1/11, 0, 1/11)", "equivalent_wavevectors": 12, "frequency_cm-1": 31, "speed_km_per_s": 2.7, "lifetime_ps": 22, "percent_of_heat": 2.7}, {"branch": 1, "at": "q = (1/11, 0, 0)", "equivalent_wavevectors": 6, "frequency_cm-1": 20, "speed_km_per_s": 2.5, "lifetime_ps": 33, "percent_of_heat": 2.2}, {"branch": 1, "at": "q = (1/11, 0, 1/11)", "equivalent_wavevectors": 12, "frequency_cm-1": 23, "speed_km_per_s": 2.4, "lifetime_ps": 23, "percent_of_heat": 2.2}, {"branch": 3, "at": "q = (1/11, 0, 2/11)", "equivalent_wavevectors": 12, "frequency_cm-1": 60, "speed_km_per_s": 3.3, "lifetime_ps": 7.5, "percent_of_heat": 1.2}], "heat_capacity_weighted_anharmonic_linewidth_percent_of_frequency": 2.6, "cubic_forces_at_classical_thermal_displacements_percent_of_harmonic": 16, "four_phonon_percent_of_heat_carrying_phonons_scattering": 21, "tunnelling_percent_of_conductivity": 9}, "structure": {"cell": {"a": 4.527, "c": 4.716}, "sites": [["Pb", "1a", 0, 0, 0], ["B", "2b", "1/3", "2/3", 0.4364], ["O", "3c", 0.3998, 0, 0.3381], ["F", "2b", "1/3", "2/3", 0.7451]], "relaxed_in": "r²SCAN", "starting_structure": "a calculated one from the Open Quantum Materials Database"}, "ground_state": {"method": "r²SCAN", "program": "dft", "energy_above_hull_meV_per_atom": 0, "magnetic_order": "none"}, "notes_on_the_results": {"notes": ["The conductivity would be 26% higher without four-phonon scattering, and 1% lower in the relaxation-time approximation.", "Our own correction for the longest sound waves, which phono3py's mesh samples poorly, gives 12% of the conductivity.", "Tunnelling isn't calculated again for the mean values without four-phonon scattering, with one isotope of each element and in grains, but is held at 0.40 W/(m K).", "By the fitted force constants, the lowest optical mode at Γ is 100 cm⁻¹, moving the atoms mostly perpendicular to c, with 33% of its kinetic energy on Pb, 33% on O, 21% on F and 12% on B; and the lowest mode of the waves that double the cell, at A, is 51 cm⁻¹, moving the atoms mostly perpendicular to c, with 91% of its kinetic energy on Pb.", "A separate calculation of its harmonic spectrum, by frozen waves, found no imaginary mode at its own wavevectors."]}, "run_times": {"this_property": ["Drawing of randomly displaced supercells: 2 s on 4 vCPUs (AMD EPYC).", "r²SCAN single point, 174 runs: from 4 s (24 atoms, 9 k-points) to 20 s (40 atoms, 12 k-points) on 4 vCPUs (AMD EPYC), summing to 32 min.", "r²SCAN DFPT permittivity and Born charges with their ground state (8 atoms, 5×5×5 k-mesh, further k-points of its own for the field's response): 6 s on 4 vCPUs (Intel Xeon 6975P-C).", "phono3py and FourPhonon, phonon Boltzmann transport with three-phonon scattering and randomly sampled four-phonon processes, after a fit of force constants to given forces (8 atoms, 1,331 three-phonon q-points): 4.8 min on 16 vCPUs (AMD EPYC).", "Together these used 3.5 vCPU-hours."]}}